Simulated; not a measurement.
{"formula": "Co3O4", "space_group": "Fd-3m", "property": "relaxed structure and ground state", "method": {"name": "LDA", "program": "dft", "in_general": "The crystal is relaxed with density functional theory in a plane-wave PAW code, using LDA, the local density approximation, with spin. DFT starts from a learned potential's guess (PET-MAD or PET-OMat) where that lies near the starting structure, and from the starting structure too where the guess goes far. A few collinear magnetic orders are tried wherever a moment survives, and the relaxation keeps the starting symmetry unless such an order lowers it. All this is at 0 K, for perfectly ordered crystals, without zero-point energy, spin–orbit coupling, a Hubbard U or long-range dispersion forces.", "caveats": ["The ground state's runs didn't search the filling of the open d or f shell, so a state of lower energy, perhaps with a gap, may have been missed.", "Its PAW files were made for PBE, and in tests two programs' LDA formation energies typically differed by 0.01 eV per atom, and by 0.02 in oxides."]}, "structure": {"origin_choice": 2, "cell": {"a": 7.89}, "sites": [["Co", "8a", 0.125, 0.125, 0.125], ["Co", "16d", 0.5, 0.5, 0.5], ["O", "32e", 0.2619, 0.2619, 0.2619]], "relaxed_in": "LDA", "starting_structure": "a measured one from the Crystallography Open Database", "before_relaxation": {"space_group": "Fd-3m", "origin_choice": 2, "cell": {"a": 8.082}, "sites": [["Co", "8a", 0.125, 0.125, 0.125], ["Co", "16d", 0.5, 0.5, 0.5], ["O", "32e", 0.2627, 0.2627, 0.2627]]}}, "values": {"volume_Å3_per_atom": 8.77, "density_g_per_cm3": 6.51, "formation_energy_eV_per_atom": -1.291, "band_gap_eV": 0.06, "least_direct_gap_eV": 0.06, "magnetic_order": "antiferromagnetic", "net_spin_moment_μB_per_formula_unit": 0.0, "largest_atomic_spin_moment_μB": 1.85}, "measured": ["Measured at 301 K: a = 8.082 Å (Physics and Chemistry of Minerals 17, 168, 1990; COD 9005887). The relaxed volume is 7.0% smaller. In the measured cell, the relaxed fractional coordinates put every atom within 0.02 Å of its measured place."], "notes_on_the_results": {"notes": ["Relaxed Co₃O₄: space group Fd-3m, 14 atoms in the primitive cell, 8.77 Å³ per atom, 6.51 g/cm³", "Neighbours: Co1 has 4 O at 1.87 Å [CoO₄ tetrahedron]. Co2 has 6 O at 1.88 Å [CoO₆ octahedron, angles 84 to 96°]. O has 4 Co (1 at 1.87 and 3 at 1.88 Å). The shortest Co–Co distance is 2.79 Å.", "Formation energy: −1.291 eV per atom, from ferromagnetic hcp Co (space group P6_3/mmc) and O₂ molecules.", "Magnetism: antiferromagnetic, with no net moment. Spins are opposed in all of the Co1–Co1 pairs at 3.42 Å. The spins form alternating (100) layers, 2.0 Å apart. The moments within atomic spheres, whose radii are about 0.4 of each atom's shortest bond and so grow with it, are Co1 ±1.85, O ±0.06 μB.", "This is the lowest state found from 24 collinear starts. On the structure relaxed from parallel spins, rougher runs with fewer k-points give the states these energies in meV per magnetic atom, by the share of Co1–Co1 pairs that are opposed: this order (all at 3.42 Å), −52; 3/4 at 3.42 Å, −34; half at 3.42 Å, −22; parallel, 0. With the full k-points, and relaxed only where that promised a gain, this state lies 53 meV per magnetic atom below parallel spins. Relaxing this order promised next to no gain, so its structure is the one to which the parallel start relaxed. The list leaves out further states, from +12.7 up. The atoms that count as magnetic here are 1/3 of the Co.", "Band gap (LDA): 0.06 eV, direct, at X."]}, "run_times": {"this_calculation": ["LDA single point, 27 runs: from 4 s (14 atoms, 6×6×6 k-mesh, light settings) to 72 s (14 atoms, 5×5×5 k-mesh, spin-polarised, light settings) on 4 vCPUs, summing to 13 min.", "LDA single point (28 atoms, 108 k-points, spin-polarised, light settings): 24 s on 16 vCPUs (AMD EPYC).", "LDA relaxation (14 atoms, 7×7×7 k-mesh, spin-polarised, 6 steps): 42 s on 16 vCPUs (AMD EPYC).", "LDA single point with band energies, 2 runs (14 atoms, 9×9×9 k-mesh, spin-polarised): 57 s (bands at 4 k-points) and 82 s (bands at 46 k-points) on 4 vCPUs (Intel Xeon).", "Together these used 79 vCPU-minutes."]}}